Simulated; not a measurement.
{"formula": "Ag2CrF7", "space_group": "C2/c", "property": "band gap", "method": {"name": "HSE06, without phonons or spin–orbit coupling", "program": "dft", "known_error": "In our tests on 44 magnetic insulators of 3d metals, HSE06 missed the measured gap, mostly an edge of absorption, by 0.7 eV on average, and was usually too wide."}, "notes": ["HSE06's band edges were sought on its k-mesh, at points where the ground state's bands lie at or near their edges, and where its own levels pointed to a narrower gap. So a place that symmetry doesn't fix is usually taken from those bands, and is only rough.", "HSE06 can hold up moments and open a false gap in a compound that is really a metal, as many with one d electron or a mixed valence are.", "Coordinates of k are in the reciprocal axes of the conventional cell.", "The remaining notes are on the crystal's structure and ground state.", "r²SCAN+U can choose the wrong magnetic order, or give one to a crystal that really has none."], "caution": "The crystal's structure or ground state is in some doubt; see the notes after the results.", "values": {"band_gap_eV": 0.66, "gap_type": "direct", "valence_top_at": "near k = (1, 0, −0.33)", "conduction_bottom_at": "near k = (1, 0, −0.33)", "least_direct_gap_eV": 0.66, "sizes_of_the_largest_moments_within_atomic_spheres_μB": {"Cr": 1.72, "Ag": 0.34, "F": 0.16}}, "structure": {"cell": {"a": 11.504, "b": 6.344, "c": 8.237, "beta": 124.75}, "sites": [["Ag", "8f", 0.1951, 0.0732, 0.2901], ["Cr", "4e", 0, 0.639, 0.25], ["F", "4e", 0, 0.9683, 0.25], ["F", "8f", 0.1123, 0.2834, 0.6576], ["F", "8f", 0.1233, 0.4062, 0.3295], ["F", "8f", 0.1404, 0.2986, 0.0132]], "relaxed_in": "r²SCAN+U (U = 1 eV on Cr)", "starting_structure": "a calculated one from the Alexandria database"}, "ground_state": {"method": "r²SCAN+U", "program": "dft", "energy_above_hull_meV_per_atom": 100, "band_gap_eV": 0.22, "magnetic_order": "ferrimagnetic"}, "notes_on_the_results": {"notes": ["Both edges belong to the majority spin.", "The valence bands are as high at the zone-boundary point k = (1, 0, 0), to within 0.01 eV.", "The conduction bands are as low at the zone-boundary point k = (0.5, 0.5, 0), to within 0.01 eV.", "The remaining notes are on the crystal's structure and ground state.", "Started from a learned potential's guess instead, DFT relaxes the crystal into another form, with space group P-1 and 13.95 Å³ per atom, which is 62 meV per atom lower, and which the energy above the hull doesn't count."]}, "run_times": {"this_property": ["HSE06 single point with band energies, 3 runs (20 atoms, 36 k-points, spin-polarised): from 57 s (bands at 6 k-points) to 62 s (bands at 9 k-points) on 16 vCPUs (AMD EPYC), summing to 3.0 min.", "PBEsol+U single point, 5 runs (20 atoms, 16 k-points, spin-polarised): 9 to 16 s each on 4 vCPUs (AMD EPYC), summing to 65 s.", "PBEsol+U search for the lowest filling of the orbitals (20 atoms, 16 k-points, spin-polarised, light settings): 28 s on 4 vCPUs (AMD EPYC).", "Together these used 54 vCPU-minutes."]}}